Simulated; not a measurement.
{"formula": "PdBr3F", "space_group": "C2/m", "property": "electric field gradients and quadrupole couplings", "method": {"name": "r²SCAN", "program": "dft", "known_error": "In our tests on 74 crystals, 83 quadrupole couplings of various elements lay typically 10% from the measured ones, and within 25% four times in five, though small ones can be far off."}, "notes": ["The gradients are for atoms at rest. Vzz is the tensor's principal value of largest size. A coupling is the size of eQVzz/h, for the isotope's tabulated quadrupole moment Q (Stone, IAEA, INDC(NDS)-0833, 2021). A site's number counts its element's sites in the structure's order."], "caution": "Some of these results are doubtful; see the notes after them.", "structure": {"cell": {"a": 9.218, "b": 10.62, "c": 5.675, "beta": 122.25}, "sites": [["Pd", "2a", 0, 0, 0], ["Pd", "2d", 0, 0.5, 0.5], ["Br", "4g", 0, 0.2316, 0], ["Br", "4h", 0, 0.2643, 0.5], ["Br", "4i", 0.2251, 0, 0.495], ["F", "4i", 0.3653, 0, 0.0983]], "relaxed_in": "r²SCAN", "starting_structure": "a calculated one from the Alexandria database"}, "values": {"sites": {"Pd1": {"Vzz_1e21_V_per_m2": null}, "Pd2": {"Vzz_1e21_V_per_m2": null}, "Br1": {"Vzz_1e21_V_per_m2": -57.9, "asymmetry": 0.51, "Vzz_axis": "at 90° to its shortest bond (to Pd)", "isotope": "79Br", "quadrupole_coupling_size_MHz": 432, "highest_NQR_line_MHz": 225}, "Br2": {"Vzz_1e21_V_per_m2": -60.0, "asymmetry": 0.18, "Vzz_axis": "at 90° to its shortest bond (to Pd)", "isotope": "79Br", "quadrupole_coupling_size_MHz": 448, "highest_NQR_line_MHz": 225}, "Br3": {"Vzz_1e21_V_per_m2": -50.5, "asymmetry": 0.52, "Vzz_axis": "along b", "isotope": "79Br", "quadrupole_coupling_size_MHz": 377, "highest_NQR_line_MHz": 197}, "F": {"Vzz_1e21_V_per_m2": 22.9, "asymmetry": 0.03}}}, "ground_state": {"method": "r²SCAN", "program": "dft", "energy_above_hull_meV_per_atom": 76, "magnetic_order": "none"}, "notes_on_the_results": {"notes": ["In 10²¹ V/m², Vzz comes out as −16.1 (asymmetry 0.15) at Pd1 and −1.52 (asymmetry 0.85) at Pd2. That isn't given as a value, since it's what is left of large parts that cancel, on which our codes have disagreed.", "By Löwdin's projections, Br1's p orbital along the axis of Vzz holds 1.99 electrons, and the two across it 1.53 each on average; Br2's p orbital along the axis of Vzz holds 1.99 electrons, and the two across it 1.52 each on average; Br3's p orbital along the axis of Vzz holds 1.97 electrons, and the two across it 1.58 each on average. These counts move charge from anions to cations, so they compare only between sites with like neighbours, and to about 0.03 electron. In our tests such counts followed large changes of a gradient, but not always those of about 10%.", "At F, a coarser mesh of k-points may change the gradient by up to a quarter, or by 0.04 × 10²¹ V/m² where it is small.", "Where the asymmetry is near 1, Vzz's sign and axis say little.", "The remaining notes are on the crystal's structure and ground state.", "In our runs, under 1% of the halogen-rich crystals that began from a measured structure were metals without moments. So the real crystal may distort, split its valences or take moments, and have a gap, though HSE06 seldom opened one in such a metal's own structure."]}, "run_times": {"this_property": ["r²SCAN single point with electric field gradients, 2 runs (10 atoms): 15 s (792 k-points) and 1.7 min (1,815 k-points) on 16 vCPUs (Intel Xeon).", "r²SCAN single point (10 atoms, 441 k-points): 13 s on 16 vCPUs (Intel Xeon).", "Together these used 34 vCPU-minutes."]}}